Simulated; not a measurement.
{"formula": "Cs3La2YSe6", "space_group": "C2/m", "property": "orbital make-up of the electronic states", "method": {"name": "r²SCAN+rVV10, with Löwdin's projections of the states", "program": "our DFT code", "known_error": "In our tests on 61 crystals, our DFT code and VASP agreed within 0.05 eV on a centre and 1 point on a share nine times in ten, but another choice of orbitals often changes a share by 10 to 60% of itself, and typically moves a centre by 0.1 eV, or by 0.3 for an early metal's d and 0.7 for a metal's p."}, "notes": ["Our DFT code projects the states on free atoms' orbitals, made orthogonal by Löwdin's method, and our own script averages over energy, so counts and shares are approximate.", "A shell's centre is the mean energy of the middle 80% of its filled states, over all its element's atoms, and its marks are the means around their 10% and 90% points. Its count includes its share of the bonds, so a formally empty shell has one too.", "Energies are from the valence-band top, and states are counted down to −12 eV, or −17 for Cs 5p, La 5d, Y 4d and Se 4p. A shell may have gaps between its marks, so its centre is a mean and needn't be a level. Weight in a distant band can pull a mark far out, and the centre too.", "The shares of the highest filled and the lowest empty state are means over any states that are degenerate with them. Those within 0.3 eV can differ, since a flatter band nearby can outweigh that state.", "The rest of the states lies in shells that aren't named, such as most elements' outer s, or in no orbital, as between the atoms. Most metals' empty p shells aren't projected on, so their neighbours' counts and shares take in part of that weight.", "The empty d shell of Cs isn't projected on, so the other atoms' shares take in part of that weight.", "The d shells of La and Y are wide enough to take in part of the neighbours' states, so their weight in the filled states can be too high.", "The f shell of La is empty in the free atom, so its count is mixed in from other states, and its weight in the filled states depends much on the projection.", "These states are calculated without spin–orbit coupling, which would split Cs 5p and Se 4p.", "The remaining notes are on the crystal's structure and ground state.", "The gap in r²SCAN+rVV10 is typically 20 to 30% too narrow, by our tests."], "values": {"filled_shells": {"Cs 5p": {"electrons_per_atom": 6.0, "centre_eV": -7.96, "lower_mark_eV": -8.3, "upper_mark_eV": -7.8}, "La 5d": {"electrons_per_atom": 1.7, "centre_eV": null, "lower_mark_eV": null, "upper_mark_eV": -0.8}, "La 4f": {"electrons_per_atom": 0.2, "centre_eV": -0.63, "lower_mark_eV": -3.3, "upper_mark_eV": -0.2}, "Y 4d": {"electrons_per_atom": 1.7, "centre_eV": null, "lower_mark_eV": null, "upper_mark_eV": -0.9}, "Se 4p": {"electrons_per_atom": 4.9, "centre_eV": -1.13, "lower_mark_eV": -2.1, "upper_mark_eV": -0.3}}, "shares_within_0.3_eV_of_the_valence_band_top_percent": {"Se 4p": 90, "La 4f": 4, "La 5d": 2, "the rest": 4}, "shares_within_0.3_eV_of_the_conduction_band_bottom_percent": {"La 5d": 46, "Y 4d": 19, "Se 4p": 6, "La 4f": 2, "the rest": 27}, "shares_of_the_highest_filled_state_percent": {"Se 4p": 93, "La 4f": 6, "the rest": 2}, "shares_of_the_lowest_empty_state_percent": {"La 5d": 47, "Y 4d": 19, "Se 4p": 5, "the rest": 29}}, "structure": {"cell": {"a": 7.577, "b": 13.124, "c": 8.695, "beta": 106.9}, "sites": [["Cs", "2a", 0, 0, 0], ["Cs", "4g", 0, 0.3308, 0], ["La", "4h", 0, 0.1665, 0.5], ["Y", "2d", 0, 0.5, 0.5], ["Se", "4i", 0.2425, 0, 0.6919], ["Se", "8j", 0.2243, 0.3392, 0.6906]], "relaxed_in": "r²SCAN+rVV10", "starting_structure": "a calculated one from the Alexandria database"}, "ground_state": {"method": "r²SCAN+rVV10", "program": "our DFT code", "energy_above_hull_meV_per_atom": 6, "magnetic_order": "none"}, "notes_on_the_results": {"notes": ["Part of La 5d lies far down, among the s bands, which pull its lower mark down to −10.5 eV, and can pull its centre too, which comes out at −2.28 eV, so neither is given as a value.", "Part of Y 4d lies far down, among the s bands, which pull its lower mark down to −10.2 eV, and can pull its centre too, which comes out at −2.18 eV, so neither is given as a value.", "The highest energy at which Cs 5p holds most of the states is −7.69 eV, and the next band begins 5.10 eV above that."]}, "run_times": {"this_property": ["Our DFT code, r²SCAN+rVV10 single point with density of states (12 atoms, 48 k-points, 567-point k-mesh for the density of states): 51 s on 16 vCPUs (Intel Xeon)."]}}